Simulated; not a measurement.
{"formula": "SrLaGaS4", "space_group": "P2_1/m", "property": "Bader charges", "method": {"name": "r²SCAN+rVV10, with Bader's analysis of the density", "program": "our DFT code", "known_error": "In our tests on over 100 crystals, our DFT code's and VASP's mean charges of an element differed by 0.01 e in the median, and by about 0.3 e at most, in perchlorates, where our DFT code's match a calculation with all the electrons."}, "notes": ["A Bader charge is not an oxidation state: in a salt it's usually smaller, and in an alloy it also counts how the atoms share the space.", "Our own script averages the atoms' charges, and gives any maximum of the density on a bond between two like atoms of a non-metal or metalloid to those atoms.", "The remaining notes are on the crystal's structure and ground state.", "The gap in r²SCAN+rVV10 is typically 20 to 30% too narrow, by our tests."], "structure": {"cell": {"a": 6.627, "b": 6.608, "c": 8.152, "beta": 107.62}, "sites": [["Sr", "2e", 0.241, 0.25, 0.4357], ["La", "2e", 0.273, 0.25, 0.9439], ["Ga", "2e", 0.7305, 0.25, 0.8065], ["S", "2e", 0.9218, 0.25, 0.0881], ["S", "2e", 0.9278, 0.25, 0.6268], ["S", "4f", 0.5031, 0.008, 0.2466]], "relaxed_in": "r²SCAN+rVV10", "starting_structure": "a calculated one from the Alexandria database"}, "values": {"mean_charges_e": {"Sr": 1.58, "La": 1.94, "Ga": 1.26, "S": -1.2}, "mean_basin_volumes_Å3": {"Sr": 19.2, "La": 20.9, "Ga": 11.4, "S": 29.7}}, "ground_state": {"method": "r²SCAN+rVV10", "program": "our DFT code", "energy_above_hull_meV_per_atom": 44, "magnetic_order": "none"}, "run_times": {"this_property": ["Our DFT code, r²SCAN+rVV10 single point with Bader charges (14 atoms, 120 k-points): 14 s on 16 vCPUs (AMD EPYC)."]}}